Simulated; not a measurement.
{"formula": "Sr2RhP", "space_group": "R3m", "property": "plasma frequency and Fermi velocity", "method": {"name": "r²SCAN+rVV10", "program": "The DFT code and BoltzTraP2 26.3.1", "known_error": "In our tests on 28 metals, its plasma frequencies missed the measured ones by 13% in the median and were mostly too high, most of all in the magnets Fe and FeSn, at 1.7 and 2.6 times the measured."}, "notes": ["BoltzTraP2 interpolated the bands from 1513 irreducible k-points. The sums over the Fermi surface are at 300 K, without spin–orbit coupling. The plasma frequency is Drude's, unscreened. All electrons are taken to have one mean free path λ, which isn't calculated. Correlations that make electrons heavier are left out."], "structure": {"cell": {"a": 4.15, "c": 24.259}, "sites": [["Sr", "3a", 0, 0, 0], ["Sr", "3a", 0, 0, 0.1658], ["Rh", "3a", 0, 0, 0.4161], ["P", "3a", 0, 0, 0.7498]], "relaxed_in": "r²SCAN+rVV10", "starting_structure": "a calculated one from the Alexandria database"}, "values": {"plasma_frequency_eV": 3.55, "rms_fermi_velocity_1e5_m_per_s": 4.54, "resistivity_times_mean_free_path_1e-16_ohm_m2": 20.8, "lowest_plasma_frequency_eV": 0.58, "highest_plasma_frequency_eV": 4.33, "resistivity_times_mean_free_path_along_best_axis_1e-16_ohm_m2": 14.1, "resistivity_times_mean_free_path_along_worst_axis_1e-16_ohm_m2": 386}, "ground_state": {"method": "r²SCAN+rVV10", "program": "dft", "energy_above_hull_meV_per_atom": 72, "magnetic_order": "none"}, "notes_on_the_results": {"notes": ["The plasma frequency is 4.33 eV in the ab plane and 0.58 along c, with a root mean square of 3.55. On their own k-mesh, these sums have 0.71 states per eV and atom at the Fermi level.", "The resistivity times λ is 14.1 × 10⁻¹⁶ Ω m² in the ab plane and 386 along c, with a harmonic mean of 20.8."]}, "run_times": {"this_property": ["r²SCAN+rVV10 single point with band energies, 2 runs (4 atoms, 400 k-points): 18 s (bands at 80 k-points) and 25 s (bands at 213 k-points) on 4 vCPUs (AMD EPYC).", "r²SCAN+rVV10 single point with band energies, 5 runs (4 atoms, 400 k-points): from 8 s (bands at 320 k-points) to 23 s (bands at 1,513 k-points) on 16 vCPUs, summing to 68 s.", "BoltzTraP2, band interpolation and Boltzmann transport, 4 runs (4 atoms): from 4 s (2 bands, 80 irreducible k-points) to 13 s (3 bands, 1,513 irreducible k-points) on 4 vCPUs (Intel Xeon), summing to 28 s.", "Together these used 23 vCPU-minutes."]}}